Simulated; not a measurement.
{"formula": "KTl2In3F12", "space_group": "R-3m", "property": "relaxed structure and formation energy", "method": {"name": "r²SCAN", "program": "our DFT code", "known_error": "On oxides and halides in our tests, it missed measured formation enthalpies by 0.07 eV per atom and volumes by 1% on average. Its competing phases and elements may have used any of our builds. Put on one zero, their energies agreed within 0.13 meV per atom in nine of ten, but about one magnetic run in fifty ended in another state."}, "notes": ["A learned potential took the relaxation's first steps, and DFT finished it. No distortion of lower symmetry was looked for, except any that an order of spins or orbitals brings, so the crystal may be unstable against one.", "The values with spin–orbit coupling rest on a further run, with no atom moved. All the others leave it out. In our tests on six compounds, our DFT code and VASP differed by 0.01 eV per atom on average in the coupling's effect on the formation energy.", "The hull is built from a list of measured and predicted phases of these elements, in the same method. Most of those were relaxed by a learned potential and then loosely by DFT, which in a few left the potential's cell as it was.", "Without spin–orbit coupling, which lowers free atoms of Tl, Pb, Bi and Po, the cohesive energy is too high.", "A label such as F1 counts that element's sites, in the structure's order.", "The formation energy is relative to bcc K, hcp Tl, tetragonal In and F₂ molecules.", "Our list of phases has no other structure of this formula, so none was compared.", "Without spin–orbit coupling, the gap in r²SCAN of a halide of Tl or Pb is typically about 10% too narrow."], "structure": {"cell": {"a": 7.956, "c": 17.732}, "sites": [["K", "3a", 0, 0, 0], ["Tl", "6c", 0, 0, 0.3731], ["In", "9d", 0.5, 0, 0.5], ["F", "18h", 0.1234, 0.8766, 0.1437], ["F", "18h", 0.1384, 0.8616, 0.7213]], "relaxed_in": "r²SCAN", "before_relaxation": {"source": "a calculated one from the Alexandria database", "space_group": "R-3m", "cell": {"a": 8.103, "c": 18.446}, "sites": [["K", "3a", 0, 0, 0], ["Tl", "6c", 0, 0, 0.3661], ["In", "9d", 0.5, 0, 0.5], ["F", "18h", 0.1241, 0.8759, 0.1463], ["F", "18h", 0.1417, 0.8583, 0.7236]]}}, "values": {"formation_energy_eV_per_atom": -2.664, "energy_above_hull_meV_per_atom": 19, "cohesive_energy_eV_per_atom": 3.93, "band_gap_eV": 4.45, "gap_is_direct": false, "least_direct_gap_eV": 4.59, "density_g_per_cm3": 5.23, "volume_Å3_per_atom": 18.0, "magnetic_order": "none", "formation_energy_with_spin_orbit_eV_per_atom": -2.641, "band_gap_with_spin_orbit_eV": 4.4, "least_direct_gap_with_spin_orbit_eV": 4.55, "dimensions_of_bonding": 3, "is_polar": false, "nearest_neighbours_Å": {"In–F": 2.02, "Tl–F": 2.54, "K–F": 2.86}, "neighbours": {"K": "12 F (6 at 2.86 and 6 at 3.06 Å) [distorted KF₁₂ icosahedron]", "Tl": "3 F at 2.54 Å [TlF₃ trigonal pyramid]", "In": "6 F (2 at 2.02 and 4 at 2.10 Å) [InF₆ octahedron, angles 87 to 93°]", "F1": "2 In at 2.10 Å (142° apart) and 1 K at 3.06 Å", "F2": "1 In at 2.02 Å, 1 Tl at 2.54 Å (In–F–Tl 142°) and 1 K at 2.86 Å"}, "shortest_distances_of_other_pairs_Å": {"K–In": 3.74, "In–In": 3.98}, "lowest_mixture_of_other_formulas": [{"formula": "TlInF4", "space_group": "C2/c", "share_of_atoms": 0.667, "formation_energy_eV_per_atom": -2.555, "structure_is_by_analogy": true}, {"formula": "KInF4", "space_group": "P3_121", "share_of_atoms": 0.333, "formation_energy_eV_per_atom": -2.94, "structure_is_by_analogy": true}], "energy_above_that_mixture_meV_per_atom": 19}, "notes_on_the_results": {"notes": ["Through its 3 F, Tl shares corners with 3 In. Through its 6 F, In shares corners with 2 Tl and 4 In (In–F–In 142°). That count leaves out K.", "No moments survive from a start with parallel spins.", "The band gap is indirect, from a point near k = (0.33, 0.33, 0.44) to the zone-boundary point k = (0, 0, 1.5). The least direct gap lies at a point near k = (0, 0, 1.41). Here k is in the reciprocal axes of the conventional cell."]}, "run_times": {"relaxation_and_ground_state": ["The learned potential PET-MAD, first guess at the structure, which DFT may not use (18 atoms): 13 s on 4 vCPUs (AMD EPYC).", "Our DFT code, r²SCAN single point, 2 runs (18 atoms, 3×3×3 k-mesh): 4 s and 7 s (spin-polarised) on 4 vCPUs (AMD EPYC).", "Our DFT code, r²SCAN relaxation (18 atoms, 3×3×3 k-mesh, 7 steps): 10 s on 4 vCPUs (AMD EPYC).", "Our DFT code, r²SCAN relaxation (18 atoms, 5×5×5 k-mesh, 2 steps): 6 s on 16 vCPUs (Intel Xeon).", "Our DFT code, r²SCAN single point with band energies (18 atoms, 3×3×3 k-mesh, bands at 51 k-points): 7 s on 16 vCPUs (AMD EPYC).", "Our DFT code, r²SCAN single point with band energies, 2 runs (18 atoms, 3×3×3 k-mesh): 5 s (bands at 12 k-points) and 8 s (bands at 31 k-points) on 4 vCPUs (AMD EPYC).", "Our DFT code, r²SCAN+SOC single point with band energies (18 atoms, 3×3×3 k-mesh, bands at 11 k-points): 6 s on 16 vCPUs (AMD EPYC).", "Together these used 8.2 vCPU-minutes."]}}